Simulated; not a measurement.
{"formula": "InAlAs2", "space_group": "P-4m2", "property": "point defect", "of": {"defect": "As on In's site"}, "method": {"name": "r²SCAN+rVV10 supercell at one k-point, searched from several starting structures in PBEsol, corrected for its size, and set against HSE06's band edges", "program": "VASP 6.6.1, with our DFT code for the band edges and the permittivity, and pydefect 0.10.1 for the correction", "known_error": "This sort of defect wasn't checked systematically, but donors' levels deeper than 0.1 eV were 0.4 eV from measured ones on average, and anion vacancies' 0.6 eV; formation energies were 0.5 eV off for Schottky and Frenkel pairs, nearly all in halides, and a like calculation of neutral oxygen vacancies was 0.8 eV off."}, "notes": ["Charges from +2 to 0 were calculated, in a supercell of 48 atoms whose images lie 11.0 Å apart. There, at one mean-value k-point, away from Γ, VASP relaxed nine defect structures with PBEsol, and then, with r²SCAN+rVV10, the best at each charge that the defect held. A relaxation stops, often at its first step in the second functional, once it is predicted to gain under 4 meV more in the first or 8 meV in the second, and that gain is counted. One that runs out of steps may have up to 50 meV left. The size correction (after Kumagai and Oba) uses a static permittivity of 12.1 to 12.3 by axis.", "Only the nearest neighbours are listed, so longer bonds may be left out.", "The remaining notes are on the crystal's structure and ground state.", "The gap in r²SCAN+rVV10 is typically 20 to 30% too narrow, by our tests."], "caution": "Some of these results are doubtful; see the notes after them.", "structure": {"cell": {"a": 4.144, "c": 5.875}, "sites": [["In", "1a", 0, 0, 0], ["Al", "1c", 0.5, 0.5, 0.5], ["As", "2g", 0, 0.5, 0.2714]], "relaxed_in": "r²SCAN+rVV10", "starting_structure": "a calculated one, made by putting other elements into a structure from the Materials Project or the Crystallography Open Database and relaxing it with the learned potential PET-OMat"}, "values": {"host_band_gap_eV": 1.53, "stable_charges": [2, 1, 0], "further_charges_may_be_stable": true, "transition_levels": [{"charges": "+2/+1", "above_valence_band_eV": 0.29, "below_conduction_band_eV": 1.24}, {"charges": "+1/0", "above_valence_band_eV": 0.71, "below_conduction_band_eV": 0.82}], "formation_energy_with_fermi_level_at_valence_band_top_eV": {"+2": 0.34, "+1": 0.63, "0": 1.34}, "formation_energy_with_fermi_level_in_mid_gap_eV": 1.34, "growth_for_these_energies": {"favours_the_defect": "most", "chemical_potentials_from_elements_at_0_K_eV": {"As": 0.0, "In": -0.72}, "in_equilibrium_with": ["the phases into which the crystal would decompose, in its place", "elemental As", "solid InAs from the Materials Project"]}, "opposite_growth": {"chemical_potentials_from_elements_at_0_K_eV": {"As": -0.72, "In": 0.0}, "in_equilibrium_with": ["the phases into which the crystal would decompose, in its place", "elemental In", "solid InAs from the Materials Project"], "adds_to_formation_energy_eV": 1.44}, "unpaired_electrons": {"+2": 0, "+1": 1, "0": 0}, "capture_of_a_carrier": {"charge_before": 1, "captures": "electron", "zero_phonon_line_eV": 0.82, "relaxation_energy_eV": 0.18, "mean_phonon_energy_meV": 27, "huang_rhys_factor": 6.7, "classical_barrier_to_nonradiative_capture_eV": 0.55, "emission_peak_if_radiative_eV": 0.64, "emission_width_at_300_K_eV": 0.24}}, "ground_state": {"method": "r²SCAN+rVV10", "program": "our DFT code", "energy_above_hull_meV_per_atom": 12, "magnetic_order": "none"}, "notes_on_the_results": {"notes": ["Aligned by the mean electrostatic potential, HSE06's valence-band top lies 0.19 eV below r²SCAN+rVV10's, and its conduction-band bottom 0.11 eV above r²SCAN+rVV10's, whose gap is 1.24 eV with the supercell's settings. Unless it is said below, a deep level stays put while those edges move, so its depth changes by that edge's shift.", "At a charge of +2, it has 4 As at 2.49 Å, where In had 4 As at 2.61 Å. At a charge of +1, with one unpaired electron and 79% of the atoms' spin on five As, it has 4 As at 2.54 Å, where In had 4 As at 2.61 Å. At a charge of 0, it has 4 As at 2.61 Å, where In had 4 As at 2.61 Å.", "These energies put the crystal 12 meV per atom above its competing phases of other formulas, which is within the functional's error, so it is taken as level with them, which narrows the chemical potentials' range or fixes them.", "At a charge of +1 the defect can capture an electron from the conduction-band bottom, which frees 0.82 eV. The atoms then move, by 2.2 amu^½ Å in mass-weighted distance, and give 0.18 eV to phonons, so the emission peaks at 0.64 eV. Of that relaxation, 0.04 eV is the correction for the cell's size, mostly for the ions' polarisation beyond it. The motion and its forces are only those within the cell. By the forces that set off that motion, the phonons' mean energy is 27 meV, and so the Huang–Rhys factor is 6.7. That makes the band 0.17 eV wide at half its height in the cold, and 0.24 eV at 300 K. The two states' parabolas cross 0.55 eV up, which is the classical barrier to capture without light. Any error in HSE06's gap passes into these energies. Stiff modes rule the phonons' mean energy, so the Huang–Rhys factor is a lower bound. In our tests in GaN, this method's emission peaks were 0.15 to 0.9 eV too low.", "No run was made at a negative charge, since the search stops where PBEsol shows no level of the defect's own for more electrons, so such a state isn't ruled out. That near the valence-band top, and at so high a charge, (+2/+1) may not lie in the gap at all, given the error of the correction for the cell's size.", "The remaining notes are on the crystal's structure and ground state.", "Another structure of this formula, one from Alexandria in space group I-42d, lies 12 meV per atom below the crystal."]}, "run_times": {"this_property": ["Our DFT code, r²SCAN single point, 2 runs (4 atoms): 4 s (96 k-points) and 5 s (392 k-points) on 4 vCPUs (AMD EPYC).", "Our DFT code, r²SCAN single point with band energies, 3 runs (4 atoms): from 3 s (96 k-points, bands at 14 k-points) to 5 s (96 k-points, bands at 78 k-points) on 4 vCPUs (AMD EPYC), summing to 12 s.", "Our DFT code, HSE06 single point with band energies (4 atoms, 245 k-points, bands at 4 k-points): 38 s on 16 vCPUs (AMD EPYC).", "Our DFT code, r²SCAN DFPT Γ-point phonons, permittivity and Born charges with their ground state (4 atoms, 216 k-points, 1,000-point k-mesh for the density and further k-points of its own for the field's response): 79 s on 4 vCPUs (Intel Xeon 6975P-C).", "pydefect, finite-size charge corrections, 8 runs: 2 to 3 s each on 4 vCPUs (AMD EPYC), summing to 21 s.", "Its runs, timed or not, include those on the perfect crystal, and any on an element, but not those behind its hull of competing phases."]}}